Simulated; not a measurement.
{"material": "amorphous SiO₂/largely crystalline HfO₂ with an oxide layer of 75% Mo and 25% Pa", "family": "dipole layers between amorphous silica and largely crystalline hafnia", "design": {"dopant": "Pa", "codopant": "Mo", "share": 75}, "added_cations_1e14_per_cm2": {"Mo": 5.44, "Pa": 1.81}, "method": "Learned potentials made this structure. NEP89 quenched the two films, and PET-MAD relaxed them, and then, with every mass set to 25 u, melted the middle of the stack at 5000 K, held it at 3200 K for 4.5 ps, cooled it to 1400 K in 9 ps and then to 100 K, and relaxed it. r²SCAN at 500 eV (PAW, Γ point, dipole correction) then relaxed it for up to 12 steps, towards 0.12 eV/Å. Atoms tagged 0 stayed where the potentials put them, and those tagged 2 moved as one body. The undoped stacks' and crystalline oxides' values were calculated beforehand in the DFT code, with the same PAW files. A threshold shift is the vacuum step of a blank, which is the same stack with a layer of HfO₂, less this stack's.", "check_against_measurements": "This method missed its check: for six elements, differences between mean shifts were 0.32 V off, where 0.25 was allowed and predicting no change gives 0.44. That supports a large change's direction, and not its size. The other quantities are unchecked. No measured shift was compared for Mo. No measured shift was compared for Pa.", "limits": "There is no silicon channel, gate metal or fixed charge, and the layer was put at the interface by hand. The potentials have no explicit long-range electrostatics. PET-MAD's energies favour large dipoles more than r²SCAN's do, so it probably exaggerates differences between layers. The slab's free faces can set its gap. The melt's height is fixed by an assumed volume for each oxide, which the added thickness mostly repeats.", "note": "This is one small glass. Its step scatters from glass to glass by 0.6 to 1.2 V, depending on the layer, so only the mean of many is a prediction. A state's shares are as the DFT code divides it among the atoms, and another division would give other shares.", "zero_of_the_shifts": "The blank only adds HfO₂ to HfO₂, which should shift nothing, yet its vacuum step lies 0.26 ± 0.05 V from that of the stack with no layer, for an unknown cause. So the zero of these shifts is unsure by about that much, and those from the blank were mostly more negative than the measured ones. This layer's mean shift is negative from the blank and positive from the stack with no layer, so the calculation doesn't show which way it moves a threshold.", "threshold_shift_of_all_cells_V": {"mean": -0.238, "standard_error": 0.08, "cells": 124, "mean_from_the_stack_with_no_layer": 0.026}, "r2SCAN": {"vacuum_step_hafnia_less_silica_eV": -1.099, "slab_gap_eV": 2.482, "highest_filled_state_shares": {"O": 0.95, "Si": 0.0, "Hf": 0.05, "Mo": 0.0, "Pa": 0.0}, "lowest_empty_state_shares": {"O": 0.34, "Si": 0.01, "Hf": 0.02, "Mo": 0.54, "Pa": 0.09}, "threshold_shift_V": -0.318, "largest_force_left_eV_per_angstrom": 0.091, "dopants": {"Mo": {"effective_coordination_number": 4.23, "oxygen_bond_angstrom": 1.803, "share_of_its_oxygens_on_Si": 0.15, "share_of_its_oxygens_on_Hf": 0.54}, "Pa": {"effective_coordination_number": 6.98, "oxygen_bond_angstrom": 2.231, "share_of_its_oxygens_on_Si": 0.0, "share_of_its_oxygens_on_Hf": 0.62}}, "Si_O_Si_bridges": 45, "oxygens_on_one_Si": 6, "O_O_bonds": 0}, "structure_from_the_learned_potentials": {"cell_angstrom": [10.5, 10.5, 31.0], "elements": "O O O O O O Si O O O O O Si Si O O Si O O Si O O Si Si O O O Si O Si Si O O O O O Si O O O Si O O Si Si Si O Si Si Si Si Si O O Si Si O O O O O Si O O Si O O O O O O O Hf O Hf Hf O Hf Hf Hf O Hf O O O O O O O Hf Hf O Hf Hf O O O O Hf O O O Hf O O O O Hf O O O O O Hf O O O Hf Hf Hf O Hf O O O Hf Hf O O O O O O O O O O Hf Hf O O O Hf O O Mo Mo O O O O O O O O Mo O O O Mo O O O Pa O O O Mo O O Mo O O Pa O", "tags": "1101110100001111010000111111010101100110101000101111100111111001100000012111212122221221212121112122112121121112211121111222212211221222212111221111111111111111111111111111111", "positions_angstrom": [[9.102, 3.598, 11.363], [8.364, 1.158, 11.926], [5.738, 10.232, 6.559], [6.462, 9.403, 13.355], [3.165, 5.148, 13.599], [4.786, 1.452, 10.564], [6.43, 6.566, 7.787], [2.32, 7.107, 12.133], [1.25, 0.537, 7.672], [0.655, 1.933, 5.552], [3.642, 8.702, 6.997], [6.142, 5.999, 9.309], [5.739, 0.098, 14.171], [5.124, 6.791, 10.279], [10.065, 1.318, 9.352], [7.602, 7.106, 13.12], [0.728, 7.141, 8.188], [2.292, 2.007, 9.62], [9.621, 7.134, 5.641], [8.644, 1.46, 8.526], [10.139, 5.967, 7.945], [3.02, 0.403, 5.879], [2.509, 3.73, 13.1], [9.604, 1.065, 13.0], [7.943, 5.783, 19.049], [9.372, 0.103, 14.263], [10.08, 6.805, 12.037], [3.666, 6.346, 12.653], [0.461, 9.756, 5.446], [6.217, 7.909, 12.783], [0.999, 1.764, 8.708], [4.414, 5.782, 11.32], [2.16, 6.698, 7.536], [0.949, 7.26, 9.8], [6.447, 3.004, 11.732], [4.944, 6.432, 7.073], [1.363, 0.512, 6.055], [7.728, 2.344, 9.533], [9.834, 7.042, 14.735], [7.773, 0.113, 8.3], [3.476, 0.902, 9.84], [8.379, 9.39, 6.13], [5.189, 9.437, 18.401], [7.14, 9.61, 7.187], [4.124, 10.233, 6.936], [3.674, 7.267, 7.708], [3.661, 3.122, 12.12], [10.28, 2.947, 6.536], [0.913, 7.478, 11.399], [9.122, 6.573, 13.327], [1.614, 10.298, 12.005], [7.889, 2.53, 11.134], [1.042, 4.064, 12.414], [0.056, 8.493, 7.592], [9.87, 8.713, 6.14], [5.018, 2.253, 11.947], [0.521, 0.968, 12.171], [0.687, 9.027, 11.752], [1.47, 8.595, 15.233], [7.826, 2.546, 16.707], [9.714, 2.546, 13.692], [9.252, 5.818, 6.589], [8.962, 2.128, 7.074], [5.939, 7.9, 11.167], [9.952, 3.835, 12.732], [9.746, 4.379, 5.945], [3.961, 7.389, 9.303], [6.796, 8.162, 7.85], [7.65, 5.815, 6.995], [4.055, 0.388, 8.43], [0.745, 3.134, 7.852], [2.715, 10.34, 10.817], [5.06, 6.642, 24.024], [8.177, 4.217, 21.527], [8.08, 3.82, 18.349], [10.283, 8.015, 21.369], [5.059, 2.758, 25.497], [6.87, 8.667, 21.395], [3.309, 4.054, 25.127], [3.374, 7.727, 21.434], [1.56, 2.759, 25.499], [6.811, 9.305, 25.124], [10.31, 0.275, 23.738], [6.809, 2.804, 23.542], [1.723, 9.252, 21.565], [5.062, 8.01, 25.495], [5.059, 10.451, 25.549], [3.239, 5.161, 20.15], [3.308, 2.804, 23.542], [1.171, 5.195, 19.478], [3.31, 9.305, 25.124], [8.736, 9.444, 21.615], [6.807, 4.054, 25.127], [9.889, 3.145, 21.21], [5.349, 1.804, 18.357], [4.729, 9.352, 21.287], [3.31, 0.276, 23.735], [0.002, 6.678, 19.981], [8.558, 6.641, 24.025], [10.313, 8.055, 23.538], [1.628, 6.822, 21.955], [8.588, 1.66, 21.964], [10.31, 9.302, 25.126], [1.836, 1.376, 21.838], [3.311, 5.527, 23.738], [9.034, 7.483, 17.194], [5.01, 1.683, 21.853], [1.559, 6.64, 24.022], [0.022, 9.527, 19.885], [8.798, 0.092, 17.772], [6.185, 3.643, 14.419], [8.56, 8.009, 25.496], [8.559, 10.451, 25.554], [6.821, 2.591, 21.379], [10.009, 4.023, 19.292], [8.127, 2.267, 19.621], [10.31, 2.802, 23.545], [1.768, 2.778, 16.177], [8.754, 0.249, 19.773], [3.378, 3.602, 21.595], [7.971, 8.78, 19.414], [5.061, 1.391, 24.024], [3.311, 8.054, 23.54], [1.559, 5.2, 25.55], [5.059, 5.2, 25.551], [8.932, 0.982, 16.076], [1.559, 1.391, 24.026], [8.561, 2.76, 25.499], [10.488, 1.443, 20.111], [6.81, 0.266, 20.551], [8.556, 5.2, 25.553], [6.808, 5.527, 23.737], [1.251, 4.004, 21.256], [6.813, 8.055, 23.539], [1.559, 8.009, 25.494], [6.812, 0.279, 23.737], [1.56, 10.45, 25.552], [6.681, 5.62, 21.036], [10.308, 4.054, 25.129], [5.112, 6.811, 21.986], [6.173, 7.272, 19.9], [8.224, 6.94, 21.793], [8.562, 1.392, 24.028], [10.307, 5.527, 23.739], [0.893, 6.29, 17.537], [1.372, 0.221, 20.513], [7.692, 7.419, 18.275], [2.202, 3.879, 17.872], [4.327, 6.005, 17.774], [9.14, 4.976, 13.531], [6.279, 7.529, 17.189], [6.247, 4.244, 17.085], [9.07, 4.9, 16.744], [0.907, 4.645, 15.484], [2.459, 10.268, 13.413], [10.367, 5.906, 16.166], [4.235, 2.808, 16.234], [2.533, 0.21, 19.215], [3.238, 7.857, 19.4], [2.681, 9.776, 15.178], [2.247, 0.63, 16.202], [5.127, 1.203, 13.174], [4.81, 7.272, 13.395], [4.341, 3.93, 18.453], [5.31, 4.226, 21.807], [0.013, 2.051, 16.471], [6.67, 0.959, 15.243], [4.374, 7.828, 17.981], [3.42, 8.392, 16.668], [3.525, 2.565, 19.948], [6.026, 2.84, 15.876], [6.332, 4.013, 19.641], [2.279, 2.698, 14.288], [4.773, 0.495, 19.823], [4.575, 9.879, 15.03]]}, "structure_after_r2SCAN": {"cell_angstrom": [10.5, 10.5, 31.0], "elements": "O O O O O O Si O O O O O Si Si O O Si O O Si O O Si Si O O O Si O Si Si O O O O O Si O O O Si O O Si Si Si O Si Si Si Si Si O O Si Si O O O O O Si O O Si O O O O O O O Hf O Hf Hf O Hf Hf Hf O Hf O O O O O O O Hf Hf O Hf Hf O O O O Hf O O O Hf O O O O Hf O O O O O Hf O O O Hf Hf Hf O Hf O O O Hf Hf O O O O O O O O O O Hf Hf O O O Hf O O Mo Mo O O O O O O O O Mo O O O Mo O O O Pa O O O Mo O O Mo O O Pa O", "tags": "1101110100001111010000111111010101100110101000101111100111111001100000012111212122221221212121112122112121121112211121111222212211221222212111221111111111111111111111111111111", "positions_angstrom": [[9.064, 3.685, 11.319], [8.34, 1.245, 11.9], [5.738, 10.232, 6.559], [6.387, 9.502, 13.311], [3.14, 5.213, 13.587], [4.774, 1.514, 10.539], [6.43, 6.566, 7.787], [2.31, 7.164, 12.112], [1.25, 0.537, 7.672], [0.655, 1.933, 5.552], [3.642, 8.702, 6.997], [6.142, 5.999, 9.309], [5.665, 0.193, 14.138], [5.129, 6.808, 10.274], [10.064, 1.316, 9.348], [7.57, 7.21, 13.091], [0.728, 7.141, 8.188], [2.292, 2.02, 9.608], [9.621, 7.134, 5.641], [8.644, 1.46, 8.526], [10.139, 5.967, 7.945], [3.02, 0.403, 5.879], [2.471, 3.808, 13.064], [9.581, 1.148, 12.972], [7.811, 5.888, 18.974], [9.326, 0.199, 14.236], [10.059, 6.87, 12.009], [3.65, 6.408, 12.642], [0.461, 9.756, 5.446], [6.178, 7.995, 12.756], [0.999, 1.764, 8.708], [4.42, 5.819, 11.332], [2.16, 6.698, 7.536], [0.946, 7.282, 9.791], [6.418, 3.089, 11.684], [4.944, 6.432, 7.073], [1.363, 0.512, 6.055], [7.724, 2.372, 9.502], [9.784, 7.143, 14.687], [7.773, 0.113, 8.3], [3.476, 0.92, 9.832], [8.379, 9.39, 6.13], [5.052, 9.55, 18.373], [7.14, 9.61, 7.187], [4.124, 10.233, 6.936], [3.674, 7.267, 7.708], [3.623, 3.206, 12.077], [10.28, 2.947, 6.536], [0.901, 7.53, 11.382], [9.083, 6.66, 13.287], [1.596, 10.348, 12.001], [7.863, 2.602, 11.099], [1.01, 4.166, 12.373], [0.056, 8.493, 7.592], [9.87, 8.713, 6.14], [4.986, 2.346, 11.905], [0.502, 1.022, 12.154], [0.674, 9.08, 11.718], [1.358, 8.709, 15.251], [7.734, 2.647, 16.662], [9.699, 2.639, 13.64], [9.252, 5.818, 6.589], [8.962, 2.128, 7.074], [5.916, 7.949, 11.138], [9.918, 3.93, 12.684], [9.746, 4.379, 5.945], [3.961, 7.389, 9.303], [6.796, 8.162, 7.85], [7.65, 5.815, 6.995], [4.055, 0.388, 8.43], [0.745, 3.134, 7.852], [2.717, 10.378, 10.827], [4.884, 6.734, 23.955], [8.02, 4.324, 21.467], [7.953, 3.924, 18.309], [10.101, 8.125, 21.3], [4.884, 2.85, 25.429], [6.692, 8.789, 21.344], [3.134, 4.146, 25.059], [3.212, 7.828, 21.363], [1.384, 2.851, 25.431], [6.635, 9.397, 25.056], [10.134, 0.368, 23.67], [6.634, 2.897, 23.474], [1.566, 9.351, 21.519], [4.886, 8.102, 25.426], [4.884, 10.543, 25.481], [3.112, 5.232, 20.068], [3.132, 2.896, 23.474], [1.024, 5.303, 19.442], [3.134, 9.397, 25.056], [8.557, 9.563, 21.586], [6.632, 4.146, 25.059], [9.733, 3.246, 21.168], [5.281, 1.937, 18.392], [4.582, 9.441, 21.226], [3.134, 0.369, 23.667], [-0.158, 6.786, 19.92], [8.382, 6.733, 23.957], [10.138, 8.147, 23.47], [1.473, 6.912, 21.875], [8.411, 1.765, 21.901], [10.134, 9.394, 25.058], [1.697, 1.486, 21.776], [3.135, 5.619, 23.67], [8.917, 7.589, 17.118], [4.843, 1.776, 21.788], [1.384, 6.733, 23.954], [-0.146, 9.628, 19.836], [8.678, 0.202, 17.737], [6.07, 3.744, 14.391], [8.384, 8.102, 25.428], [8.384, 10.543, 25.486], [6.651, 2.708, 21.314], [9.873, 4.127, 19.254], [7.974, 2.378, 19.576], [10.135, 2.894, 23.477], [1.647, 2.88, 16.126], [8.59, 0.356, 19.74], [3.219, 3.687, 21.533], [7.849, 8.874, 19.371], [4.885, 1.483, 23.956], [3.135, 8.146, 23.472], [1.384, 5.292, 25.482], [4.884, 5.293, 25.483], [8.828, 1.07, 16.042], [1.384, 1.483, 23.958], [8.385, 2.852, 25.431], [10.325, 1.544, 20.072], [6.624, 0.361, 20.473], [8.38, 5.292, 25.485], [6.633, 5.619, 23.669], [1.105, 4.1, 21.209], [6.638, 8.147, 23.471], [1.384, 8.101, 25.425], [6.636, 0.371, 23.668], [1.385, 10.542, 25.484], [6.515, 5.732, 20.987], [10.133, 4.147, 25.06], [4.944, 6.907, 21.912], [6.019, 7.383, 19.82], [8.058, 7.047, 21.727], [8.386, 1.484, 23.96], [10.132, 5.619, 23.671], [0.79, 6.372, 17.5], [1.202, 0.315, 20.471], [7.592, 7.527, 18.218], [2.093, 3.961, 17.816], [4.255, 6.102, 17.766], [9.092, 5.061, 13.49], [6.172, 7.652, 17.138], [6.142, 4.326, 17.05], [8.975, 4.988, 16.701], [0.807, 4.734, 15.427], [2.426, 10.316, 13.407], [10.271, 5.993, 16.123], [4.151, 2.889, 16.234], [2.352, 0.326, 19.159], [3.1, 7.956, 19.324], [2.606, 9.851, 15.188], [2.152, 0.737, 16.152], [5.073, 1.307, 13.14], [4.78, 7.352, 13.377], [4.219, 4.027, 18.373], [5.152, 4.322, 21.763], [-0.102, 2.162, 16.431], [6.605, 1.06, 15.198], [4.29, 7.926, 17.947], [3.362, 8.446, 16.584], [3.411, 2.664, 19.879], [5.943, 2.928, 15.842], [6.178, 4.148, 19.595], [2.219, 2.78, 14.249], [4.588, 0.609, 19.778], [4.511, 10.002, 15.022]]}, "run_times": ["melt and quench of 2 cells with the learned potential PET-MAD, 64 runs (175 atoms): 2,319 to 5,600 s each on 4 vCPUs (AMD EPYC, Intel Xeon).", "r²SCAN relaxation, 127 runs (175 atoms): 278 to 2,631 s each on 16 vCPUs (AMD EPYC, Intel Xeon).", "HSE06 single point, 4 runs (175 atoms): 526 to 1,227 s each on 16 vCPUs (AMD EPYC, Intel Xeon)."]}